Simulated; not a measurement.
{"material": "amorphous SiO₂/largely crystalline HfO₂ with an oxide layer of 50% B and 50% Bi", "family": "dipole layers between amorphous silica and largely crystalline hafnia", "design": {"dopant": "Bi", "codopant": "B", "share": 50}, "added_cations_1e14_per_cm2": {"B": 3.63, "Bi": 3.63}, "method": "Learned potentials made this structure. NEP89 quenched the two films, and PET-MAD relaxed them, and then, with every mass set to 25 u, melted the middle of the stack at 5000 K, held it at 3200 K for 4.5 ps, cooled it to 1400 K in 9 ps and then to 100 K, and relaxed it. r²SCAN at 500 eV (PAW, Γ point, dipole correction) then relaxed it for up to 12 steps, towards 0.12 eV/Å. Atoms tagged 0 stayed where the potentials put them, and those tagged 2 moved as one body. The undoped stacks' and crystalline oxides' values were calculated beforehand in the DFT code, with the same PAW files. A threshold shift is the vacuum step of a blank, which is the same stack with a layer of HfO₂, less this stack's.", "check_against_measurements": "This method missed its check: for six elements, differences between mean shifts were 0.32 V off, where 0.25 was allowed and predicting no change gives 0.44. That supports a large change's direction, and not its size. The other quantities are unchecked. No measured shift was compared for B. No measured shift was compared for Bi.", "limits": "There is no silicon channel, gate metal or fixed charge, and the layer was put at the interface by hand. The potentials have no explicit long-range electrostatics. PET-MAD's energies favour large dipoles more than r²SCAN's do, so it probably exaggerates differences between layers. The slab's free faces can set its gap. The melt's height is fixed by an assumed volume for each oxide, which the added thickness mostly repeats.", "note": "This is one small glass. Its step scatters from glass to glass by 0.6 to 1.2 V, depending on the layer, so only the mean of many is a prediction. A state's shares are as the DFT code divides it among the atoms, and another division would give other shares.", "zero_of_the_shifts": "The blank only adds HfO₂ to HfO₂, which should shift nothing, yet its vacuum step lies 0.26 ± 0.05 V from that of the stack with no layer, for an unknown cause. So the zero of these shifts is unsure by about that much, and those from the blank were mostly more negative than the measured ones.", "threshold_shift_of_all_cells_V": {"mean": -0.601, "standard_error": 0.066, "cells": 128, "mean_from_the_stack_with_no_layer": -0.336}, "r2SCAN": {"vacuum_step_hafnia_less_silica_eV": -0.239, "slab_gap_eV": 3.462, "highest_filled_state_shares": {"O": 0.95, "Si": 0.0, "Hf": 0.05, "Bi": 0.0, "B": 0.0}, "lowest_empty_state_shares": {"O": 0.43, "Si": 0.01, "Hf": 0.05, "Bi": 0.49, "B": 0.02}, "threshold_shift_V": -1.616, "largest_force_left_eV_per_angstrom": 0.105, "dopants": {"B": {"effective_coordination_number": 2.96, "oxygen_bond_angstrom": 1.374, "share_of_its_oxygens_on_Si": 0.25, "share_of_its_oxygens_on_Hf": 0.75}, "Bi": {"effective_coordination_number": 3.82, "oxygen_bond_angstrom": 2.199, "share_of_its_oxygens_on_Si": 0.07, "share_of_its_oxygens_on_Hf": 0.86}}, "Si_O_Si_bridges": 44, "oxygens_on_one_Si": 8, "O_O_bonds": 0}, "structure_from_the_learned_potentials": {"cell_angstrom": [10.5, 10.5, 29.0], "elements": "O O O O O O O O O O Si O O Si O Si O Si Si Si O O Si O Si Si O O O O O O O O O Si Si Si Si O O O O Si Si Si Si O O O O O O Si O Si Si Si O Si Si O O O Si O O O O O O O Hf O O Hf O O O Hf Hf O Hf O Hf Hf Hf Hf O Hf O O Hf O O O Hf Hf Hf O O O O O O O O O O O O Hf Hf O Hf Hf O O O Hf O O Hf O O O O O Hf O O O O O O Hf O O Hf O O O O Hf O Bi O B B O O Bi O O O Bi O O O O B Bi O B", "tags": "00000010100110011001011100111000000101111111001101010010101110101011111111121122221111221121212211222221111222121122121111112121212212212211222211111111111111111111", "positions_angstrom": [[5.554, 1.892, 6.258], [6.562, 4.452, 5.75], [10.26, 9.547, 7.695], [0.335, 1.472, 8.814], [4.855, 10.169, 7.622], [3.696, 0.195, 5.282], [9.64, 0.204, 12.623], [0.95, 10.071, 5.368], [9.479, 7.138, 13.083], [6.982, 8.707, 7.723], [5.445, 3.518, 6.552], [1.612, 8.32, 12.218], [1.602, 7.224, 14.319], [2.313, 3.588, 6.186], [0.058, 5.784, 7.961], [3.507, 7.416, 9.664], [0.908, 4.302, 10.006], [0.138, 5.9, 6.346], [1.889, 1.726, 8.418], [5.449, 6.001, 11.444], [4.656, 7.613, 8.527], [2.273, 6.485, 9.192], [9.882, 6.076, 11.956], [7.932, 3.685, 9.652], [2.177, 0.62, 5.742], [10.296, 10.442, 9.024], [5.08, 9.836, 12.495], [2.509, 0.257, 11.878], [7.143, 0.759, 11.494], [8.821, 9.131, 5.665], [3.919, 3.954, 6.094], [5.776, 3.847, 8.142], [0.394, 7.495, 5.996], [2.238, 0.575, 7.35], [6.264, 9.827, 5.482], [6.236, 9.888, 11.468], [7.304, 8.705, 6.11], [2.951, 1.727, 11.353], [0.8, 5.814, 9.397], [0.467, 4.962, 12.486], [8.919, 10.471, 9.895], [6.296, 5.684, 10.098], [3.044, 8.904, 10.057], [5.406, 3.259, 12.54], [7.601, 5.665, 6.192], [6.919, 4.729, 8.946], [8.55, 10.428, 11.472], [7.67, 9.009, 11.906], [7.612, 5.646, 7.814], [4.168, 6.878, 11.028], [9.173, 5.46, 5.745], [1.827, 2.743, 11.94], [2.057, 3.175, 7.733], [10.387, 9.056, 6.152], [0.721, 9.754, 10.15], [5.102, 0.3, 6.138], [8.245, 3.689, 11.242], [5.566, 8.991, 8.488], [9.658, 2.898, 11.487], [1.956, 9.454, 11.103], [9.898, 10.192, 14.179], [7.103, 7.134, 5.655], [3.998, 3.937, 16.79], [1.957, 2.213, 5.319], [0.614, 3.679, 11.485], [1.336, 4.87, 5.836], [5.847, 9.465, 9.982], [6.965, 3.206, 12.08], [4.423, 2.116, 11.91], [10.43, 6.646, 10.516], [2.854, 1.687, 9.727], [8.519, 5.227, 11.69], [5.15, 3.02, 18.337], [1.846, 4.625, 16.14], [6.53, 3.833, 16.96], [1.315, 7.161, 22.186], [4.825, 9.681, 19.857], [8.429, 1.752, 19.962], [8.315, 5.795, 23.662], [10.066, 4.496, 23.291], [4.818, 1.912, 22.189], [4.818, 5.792, 23.658], [8.299, 2.927, 18.182], [6.636, 1.538, 18.008], [3.211, 0.581, 19.624], [7.644, 7.681, 13.769], [6.564, 9.744, 23.288], [6.568, 4.499, 23.289], [4.171, 6.187, 15.137], [6.584, 0.199, 19.566], [6.564, 8.272, 21.896], [2.303, 4.108, 18.454], [1.314, 1.91, 22.19], [1.282, 6.738, 20.013], [1.314, 8.601, 23.711], [8.313, 0.543, 23.665], [2.44, 6.712, 16.069], [10.096, 7.172, 18.924], [10.063, 9.746, 23.289], [3.066, 3.022, 21.904], [10.066, 3.022, 21.903], [8.312, 8.602, 23.708], [4.819, 3.352, 23.715], [0.066, 9.02, 18.879], [8.299, 6.833, 19.975], [4.795, 7.049, 19.993], [3.691, 1.516, 17.839], [4.812, 0.543, 23.661], [10.066, 8.272, 21.899], [3.065, 8.273, 21.899], [5.434, 3.366, 14.149], [8.315, 7.16, 22.184], [2.993, 5.631, 19.59], [8.198, 9.694, 19.654], [4.814, 7.16, 22.184], [3.066, 4.496, 23.291], [1.308, 1.23, 19.972], [1.316, 5.791, 23.659], [3.325, 6.674, 17.932], [6.552, 5.826, 19.612], [7.12, 3.992, 19.368], [4.739, 4.579, 19.522], [5.495, 4.761, 15.532], [0.641, 6.737, 17.163], [8.316, 3.353, 23.715], [6.237, 6.786, 12.628], [10.063, 5.743, 21.703], [8.84, 2.656, 16.124], [8.316, 1.909, 22.191], [4.875, 1.796, 20.069], [1.315, 3.35, 23.718], [3.058, 0.494, 21.704], [4.388, 0.214, 15.199], [3.065, 5.745, 21.704], [10.061, 0.494, 21.706], [4.52, 8.342, 18.314], [4.815, 8.6, 23.712], [6.562, 0.494, 21.704], [9.936, 0.266, 19.558], [2.836, 9.564, 18.36], [1.312, 0.542, 23.663], [6.567, 5.744, 21.701], [6.568, 3.023, 21.902], [3.064, 9.747, 23.289], [6.204, 8.709, 14.817], [9.999, 5.166, 16.23], [4.789, 4.642, 11.986], [9.593, 1.562, 16.329], [7.329, 6.655, 16.78], [6.243, 6.694, 17.65], [7.131, 6.252, 15.408], [4.27, 8.582, 14.042], [0.829, 9.43, 14.176], [3.395, 8.556, 16.192], [10.148, 0.854, 15.279], [2.647, 0.143, 16.446], [9.751, 1.206, 17.67], [8.604, 6.833, 17.174], [8.658, 9.273, 14.61], [9.634, 4.455, 18.112], [1.273, 8.273, 13.557], [6.417, 0.134, 15.872], [5.999, 9.542, 17.604], [2.658, 4.164, 17.144]]}, "structure_after_r2SCAN": {"cell_angstrom": [10.5, 10.5, 29.0], "elements": "O O O O O O O O O O Si O O Si O Si O Si Si Si O O Si O Si Si O O O O O O O O O Si Si Si Si O O O O Si Si Si Si O O O O O O Si O Si Si Si O Si Si O O O Si O O O O O O O Hf O O Hf O O O Hf Hf O Hf O Hf Hf Hf Hf O Hf O O Hf O O O Hf Hf Hf O O O O O O O O O O O O Hf Hf O Hf Hf O O O Hf O O Hf O O O O O Hf O O O O O O Hf O O Hf O O O O Hf O Bi O B B O O Bi O O O Bi O O O O B Bi O B", "tags": "00000010100110011001011100111000000101111111001101010010101110101011111111121122221111221121212211222221111222121122121111112121212212212211222211111111111111111111", "positions_angstrom": [[5.554, 1.892, 6.258], [6.562, 4.452, 5.75], [10.26, 9.547, 7.695], [0.335, 1.472, 8.814], [4.855, 10.169, 7.622], [3.696, 0.195, 5.282], [9.666, 0.086, 12.557], [0.95, 10.071, 5.368], [9.521, 7.105, 13.06], [6.982, 8.707, 7.723], [5.445, 3.518, 6.552], [1.588, 8.266, 12.163], [1.581, 7.074, 14.202], [2.313, 3.588, 6.186], [0.058, 5.784, 7.961], [3.502, 7.394, 9.65], [0.941, 4.275, 9.986], [0.138, 5.9, 6.346], [1.889, 1.726, 8.418], [5.417, 5.937, 11.424], [4.656, 7.613, 8.527], [2.27, 6.471, 9.156], [9.902, 6.028, 11.947], [7.978, 3.708, 9.615], [2.177, 0.62, 5.742], [10.296, 10.442, 9.024], [5.074, 9.726, 12.483], [2.498, 0.216, 11.872], [7.151, 0.685, 11.537], [8.821, 9.131, 5.665], [3.919, 3.954, 6.094], [5.776, 3.847, 8.142], [0.394, 7.495, 5.996], [2.238, 0.575, 7.35], [6.264, 9.827, 5.482], [6.238, 9.821, 11.473], [7.304, 8.705, 6.11], [2.962, 1.672, 11.333], [0.81, 5.788, 9.387], [0.486, 4.913, 12.464], [8.909, 10.46, 9.867], [6.292, 5.667, 10.09], [3.046, 8.879, 10.05], [5.429, 3.165, 12.471], [7.601, 5.665, 6.192], [6.919, 4.729, 8.946], [8.542, 10.338, 11.439], [7.67, 8.913, 11.835], [7.612, 5.646, 7.814], [4.131, 6.804, 11.008], [9.173, 5.46, 5.745], [1.858, 2.709, 11.917], [2.057, 3.175, 7.733], [10.387, 9.056, 6.152], [0.722, 9.734, 10.127], [5.102, 0.3, 6.138], [8.276, 3.657, 11.208], [5.566, 8.991, 8.488], [9.686, 2.862, 11.445], [1.947, 9.42, 11.086], [9.879, 10.079, 14.116], [7.103, 7.134, 5.655], [3.945, 3.727, 16.63], [1.957, 2.213, 5.319], [0.642, 3.64, 11.46], [1.336, 4.87, 5.836], [5.846, 9.478, 9.968], [6.978, 3.14, 11.985], [4.455, 2.024, 11.836], [10.425, 6.598, 10.502], [2.859, 1.65, 9.71], [8.529, 5.18, 11.717], [5.084, 2.792, 18.195], [1.782, 4.402, 15.962], [6.493, 3.651, 16.861], [1.251, 6.906, 22.03], [4.76, 9.45, 19.718], [8.369, 1.522, 19.817], [8.25, 5.541, 23.505], [10.001, 4.242, 23.134], [4.753, 1.657, 22.032], [4.753, 5.538, 23.502], [8.254, 2.754, 18.096], [6.606, 1.338, 17.847], [3.145, 0.35, 19.475], [7.643, 7.554, 13.743], [6.499, 9.49, 23.132], [6.504, 4.245, 23.132], [4.145, 6.004, 15.006], [6.526, -0.023, 19.42], [6.499, 8.018, 21.74], [2.228, 3.901, 18.277], [1.25, 1.656, 22.034], [1.223, 6.504, 19.856], [1.25, 8.346, 23.555], [8.249, 0.288, 23.509], [2.396, 6.498, 15.945], [10.024, 6.919, 18.788], [9.999, 9.492, 23.132], [3.002, 2.767, 21.748], [10.001, 2.768, 21.746], [8.248, 8.347, 23.552], [4.754, 3.098, 23.559], [-0.008, 8.778, 18.731], [8.223, 6.599, 19.816], [4.733, 6.812, 19.841], [3.626, 1.303, 17.687], [4.747, 0.288, 23.504], [10.001, 8.017, 21.742], [3.001, 8.019, 21.742], [5.473, 3.201, 14.074], [8.25, 6.906, 22.027], [2.923, 5.408, 19.433], [8.13, 9.474, 19.524], [4.75, 6.906, 22.028], [3.002, 4.242, 23.134], [1.247, 0.991, 19.815], [1.252, 5.537, 23.503], [3.282, 6.466, 17.788], [6.478, 5.596, 19.471], [7.045, 3.756, 19.272], [4.672, 4.356, 19.346], [5.463, 4.597, 15.456], [0.606, 6.521, 17.022], [8.252, 3.099, 23.559], [6.205, 6.726, 12.592], [9.998, 5.489, 21.547], [8.867, 2.56, 16.038], [8.251, 1.655, 22.034], [4.822, 1.563, 19.908], [1.25, 3.095, 23.562], [2.993, 0.24, 21.548], [4.332, 0.014, 15.082], [3.001, 5.491, 21.548], [9.996, 0.239, 21.549], [4.464, 8.14, 18.176], [4.75, 8.346, 23.556], [6.498, 0.24, 21.548], [9.878, 0.022, 19.412], [2.77, 9.347, 18.206], [1.248, 0.287, 23.506], [6.502, 5.49, 21.545], [6.504, 2.768, 21.745], [2.999, 9.493, 23.133], [6.181, 8.525, 14.756], [9.944, 4.971, 16.094], [4.794, 4.557, 11.953], [9.587, 1.436, 16.228], [7.3, 6.484, 16.643], [6.2, 6.475, 17.484], [7.123, 6.059, 15.273], [4.258, 8.37, 13.956], [0.784, 9.274, 14.157], [3.345, 8.351, 16.056], [10.156, 0.77, 15.163], [2.581, -0.052, 16.294], [9.706, 1.012, 17.542], [8.57, 6.715, 17.013], [8.608, 9.202, 14.546], [9.54, 4.354, 18.017], [1.232, 8.147, 13.492], [6.356, -0.006, 15.769], [5.947, 9.348, 17.47], [2.599, 3.948, 16.971]]}, "run_times": ["melt and quench of 2 cells with the learned potential PET-MAD, 64 runs (164 atoms): 2,165 to 8,249 s each on 4 vCPUs (AMD EPYC, Intel Xeon).", "r²SCAN relaxation, 128 runs (164 atoms): 113 to 926 s each on 16 vCPUs (AMD EPYC, Intel Xeon).", "HSE06 single point, 4 runs (164 atoms): 850 to 1,168 s each on 16 vCPUs (Intel Xeon)."]}